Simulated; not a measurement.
{"formula": "WCoSi", "space_group": "Pnma", "property": "relaxed structure and formation energy", "method": {"name": "r²SCAN", "program": "our DFT code", "known_error": "On magnetic metals in our tests, it missed measured formation enthalpies by 0.08 eV per atom and volumes by 2% on average. Its competing phases and elements may have used any of our builds. Put on one zero, their energies agreed within 0.13 meV per atom in nine of ten, but about one magnetic run in fifty ended in another state."}, "notes": ["A learned potential took the relaxation's first steps, and DFT finished it. No distortion of lower symmetry was looked for, except any that an order of spins or orbitals brings, so the crystal may be unstable against one.", "The values with spin–orbit coupling rest on a further run, with no atom moved and the spins started along c. All the others leave it out. In our tests on six compounds, our DFT code and VASP differed by 0.01 eV per atom on average in the coupling's effect on the formation energy.", "The hull is built from a list of measured and predicted phases of these elements, in the same method. Most of those were relaxed by a learned potential and then loosely by DFT, which in a few left the potential's cell as it was.", "In our tests the cohesive energies of 22 transition metals missed by 0.4 eV per atom on average, and a compound carries its elements' errors in proportion.", "The states at the Fermi level are averaged over about 0.1 eV.", "The formation energy is relative to bcc W, ferromagnetic fcc Co (lower in r²SCAN than its usual form) and diamond Si.", "r²SCAN puts the magnetic metals Cr, Fe and Co too low in energy beside many of their compounds, so one that has been made can seem unstable, most of all where that element is among its competing phases. In our tests, the formation energies of CoSb, Co₂P, Zr₂Co, HfCo₂, FeGe, FeSi and Cr₃Si lay about 0.1 to 0.2 eV per atom above measured ones, but those of Pt's alloys with Cr or Fe (CrPt₃, FePt, FePt₃ and Fe₃Pt) lay about as far below."], "caution": "Some of these results are doubtful; see the notes after them.", "values": {"formation_energy_eV_per_atom": -0.302, "energy_above_hull_meV_per_atom": 85, "cohesive_energy_eV_per_atom": 6.09, "band_gap_eV": 0.0, "states_at_fermi_level_per_eV_per_atom": 0.47, "unenhanced_sommerfeld_coefficient_mJ_per_K2_per_mol_of_atoms": 1.11, "density_g_per_cm3": 12.13, "volume_Å3_per_atom": 12.36, "magnetic_order": "antiferromagnetic", "kind_of_order_is_decided_in_this_method": false, "net_moment_μB_per_formula_unit": 0.0, "formation_energy_with_spin_orbit_eV_per_atom": -0.289, "band_gap_with_spin_orbit_eV": 0.0, "states_at_fermi_level_with_spin_orbit_per_eV_per_atom": 0.48, "dimensions_of_bonding": 3, "is_polar": false, "nearest_neighbours_Å": {"Co–Si": 2.24, "W–Si": 2.53}, "neighbours": {"W": "5 Si (1 at 2.53 and 4 at 2.58 Å), 6 Co (5 at 2.77 and 1 at 2.81 Å) and 4 W (2 at 2.94 and 2 at 3.22 Å)", "Co": "4 Si (2 at 2.24, 1 at 2.26 and 1 at 2.30 Å), 2 Co at 2.66 Å and 6 W (5 at 2.77 and 1 at 2.81 Å) [distorted cuboctahedron]", "Si": "4 Co (2 at 2.24, 1 at 2.26 and 1 at 2.30 Å) and 5 W (1 at 2.53 and 4 at 2.58 Å)"}, "shortest_distances_of_other_pairs_Å": {"Si–Si": 3.48}, "lowest_mixture_of_other_formulas": [{"formula": "CoSi", "space_group": "P2_13", "share_of_atoms": 0.667, "formation_energy_eV_per_atom": -0.479, "structure_is_from": "the Materials Project"}, {"formula": "W", "share_of_atoms": 0.333}], "energy_above_that_mixture_meV_per_atom": 18}, "structure": {"cell": {"a": 6.037, "b": 3.574, "c": 6.876}, "sites": [["W", "4c", 0.0242, 0.25, 0.1681], ["Co", "4c", 0.1471, 0.25, 0.5623], ["Si", "4c", 0.2794, 0.25, 0.876]], "relaxed_in": "r²SCAN", "before_relaxation": {"source": "a calculated one from the Open Quantum Materials Database", "space_group": "Pnma", "cell": {"a": 6.052, "b": 3.626, "c": 6.906}, "sites": [["W", "4c", 0.0253, 0.25, 0.1687], ["Co", "4c", 0.1479, 0.25, 0.5613], ["Si", "4c", 0.2781, 0.25, 0.8754]]}}, "notes_on_the_results": {"notes": ["The crystal lies 85 meV per atom above another structure of this formula, one from our own calculations in space group Ama2. That structure has a formation energy of −0.387 eV per atom and 12.0 Å³ per atom, and is listed with 12 atoms in its primitive cell. On its own mesh of k-points, that structure's gap is zero in r²SCAN.", "The relaxed crystal is itself among the listed phases, one from OQMD.", "The magnetic order is undecided, since the lowest states are too close to rank with confidence. DFT often gives a metal weak moments that the real one lacks, so this one's may not be real."]}, "run_times": {"relaxation_and_ground_state": ["The learned potential PET-OMat, first guess at the structure, which DFT may not use (12 atoms): 8 s on 4 vCPUs (Intel Xeon).", "Our DFT code, r²SCAN single point, 3 runs (12 atoms): from 16 s (588 k-points) to 29 s (588 k-points, spin-polarised) on 4 vCPUs, summing to 63 s.", "Our DFT code, r²SCAN relaxation, 2 runs (12 atoms, spin-polarised): 29 s (240 k-points, 7 steps) and 53 s (588 k-points, 5 steps) on 16 vCPUs.", "Our DFT code, r²SCAN relaxation (12 atoms, 588 k-points, 4 steps): 3 s on one H100 GPU.", "Our DFT code, r²SCAN single point, 2 runs (12 atoms, light settings): 11 s (320 k-points) and 26 s (288 k-points, spin-polarised) on 4 vCPUs (AMD EPYC).", "Our DFT code, r²SCAN single point, 16 runs (spin-polarised): from 9 s (12 atoms, 320 k-points, light settings) to 2.2 min (24 atoms, 189 k-points, light settings) on 16 vCPUs (AMD EPYC), summing to 9.4 min.", "Our DFT code, r²SCAN single point with band energies (12 atoms, 588 k-points, bands at 395 k-points, spin-polarised): 4 s on one H100 GPU.", "Our DFT code, r²SCAN single point with density of states (12 atoms, 128 k-points, 1,024-point k-mesh for the density of states, spin-polarised): 26 s on 16 vCPUs (Intel Xeon).", "Our DFT code, r²SCAN+SOC single point with density of states (12 atoms, 128 k-points, 1,024-point k-mesh for the density of states): 1.9 min on 16 vCPUs (AMD EPYC).", "Together these used 3.6 vCPU-hours and 8 s of an H100."]}}